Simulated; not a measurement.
{"material": "ZrO2 with Ga on 6.25% of the cation sites and V on 6.25% of the cation sites, stress-free", "wanted": "its permittivity, stiffness and piezoelectric constants", "series": ["ZrO2 with 2 Ga on cation sites and 2 X on cation sites, in a cell of 32 formula units, stress-free: the element X changes", "Fluorite oxides with 2 Ga on cation sites and 2 V on cation sites, in a cell of 32 formula units, stress-free: the host changes", "ZrO2 with 2 X on cation sites and 2 V on cation sites, in a cell of 32 formula units, stress-free: the element X changes", "ZrO2 with n Ga on cation sites and n V on cation sites, in a cell of 32 formula units, stress-free: the number n changes"], "method": "Plane-wave PAW DFT in our DFT code, at 0 K, in a neutral periodic cell of 32 formula units, Zr28Ga2V2O64, with a smooth cutoff centred at 570 eV (510 in HSE06). Structures were searched with the learned potential PET-MAD, and relaxed on the forces of r²SCAN+rVV10. The cations are in one fixed quasi-random arrangement. The search for the tetragonal phase leans against forms in which Hf and Zr lose their eighth bond, so such a form can lie lower. The cell's edges are relaxed and its angles held, but for the monoclinic one. Values in r²SCAN, PBEsol, LDA and HSE06 are each relaxed again in that functional, on its own lattice. Gaps are between the last filled and the first empty level on four k-points that include Γ, after a search for lower electronic states. Optical permittivities and Born charges are by perturbation theory, on k-points that our DFT code refines. The ions' harmonic response, the stiffness and the Berry phases are by finite differences on the k-point (¼, ¼, ¼), and in HSE06 on those four points.", "definitions": "Permittivities are relative and at fixed strain, stiffnesses are at fixed field, and piezoelectric constants are the proper ones. All are those of one domain, with no part from moving walls, hopping defects or a change of phase. Axes 1, 2 and 3 are x, y and z, which lie along or near each cell's a, b and c. In the polar phase a is the long axis, and c points along the polarisation as counted from the fluorite structure. The tetragonal phase has a cell like the fluorite's, and its fourfold axis is that of its largest shift, which is usually a. d33f is along c, with the plane across it clamped. A mean is a third of the trace. The effective polar frequency is that at which one vibration with all the Born charges' strength would give the ions' part of the permittivity. The shifts are means along axis 3, for a field or a strain along it, and linearity is tested only there. Coordinations are Hoppe's effective ones.", "known_errors": ["Mean errors of r²SCAN+rVV10 against measurements at room temperature, with marks that were set beforehand: monoclinic and polar fluorites' static permittivity, 17% on 4 values (mark 25%); bulk yttria-stabilised zirconia's static permittivity, 21% on 4 values (mark 20%) and 44% on 1 change with doping, which misses; doped tetragonal and cubic films' static permittivity, 41% on 6 values (mark 25%), which misses; yttria-stabilised zirconia's optical permittivity, 9% on 1 value (mark 10%).", "For HfO2 and its alloys alone, the sizes were off by these amounts: static permittivity −31 to +145% (8 values).", "For ZrO2 and its alloys alone, the sizes were off by these amounts: static permittivity −11 to +27% (6 values); optical permittivity +9% (1 value).", "Laboratories differ by up to about half on these permittivities. Stiffnesses, piezoelectric constants, strained films and uncompensated vacancies weren't checked against measurements.", "Against denser k-meshes, in one or two doped cells, the semilocal permittivities, stiffnesses and e33 moved by 0.2% at most, and the shears' e by under 2%, but the one k-point splits tetragonal HfO2's two equal principal values by up to 6%.", "In 16 polar cells VASP, along our DFT code's patterns of shifts, differed on average by 2.9% in the ions' part of ε33, 3.7% in e33 and 0.6% in C33.", "In 3 doped hafnias, the standard deviation between two or three quasi-random arrangements was 0 to 2% in the monoclinic phase's mean static permittivity, 1 to 5% in the polar one's, 18 to 39% in the tetragonal one's and 7 to 43% in e33.", "In 5 doped zirconias, the standard deviation between two or three quasi-random arrangements was 0 to 1% in the monoclinic phase's mean static permittivity, 1 to 10% in the polar one's, 2 to 7% in the tetragonal one's and 3 to 32% in e33."], "doubts": ["Some of these results are doubtful; see the notes after them."], "phases": {"polar orthorhombic (Pca2₁)": {"not_found": "It relaxed to a structure nearer to the tetragonal phase. It ended 0.28 Å rms from the pure tetragonal phase, with 0 atoms over 0.7 Å from its sites, and 10% of the way to the antipolar phase."}, "tetragonal (P4₂/nmc)": {"mean_static_permittivity": {"r²SCAN+rVV10": 33.0, "r²SCAN": 34.1, "PBEsol": 35.9, "LDA": 32.9, "HSE06": 33.2}, "static_permittivity's_principal_values": {"r²SCAN+rVV10": [19.8, 36.8, 42.4], "r²SCAN": [20.1, 38.4, 43.9], "PBEsol": [21.1, 39.5, 47.0], "LDA": [20.4, 35.9, 42.3], "HSE06": [20.2, 36.6, 42.8]}, "mean_optical_permittivity": {"r²SCAN+rVV10": 5.09, "r²SCAN": 5.06, "PBEsol": 5.56, "LDA": 5.57, "HSE06": 4.69}, "Hill_bulk_and_shear_moduli_GPa": {"r²SCAN+rVV10": [195, 60]}, "gap_eV": {"r²SCAN+rVV10": 2.87, "r²SCAN": 2.89, "PBEsol": 2.55, "LDA": 2.52, "HSE06": 4.26}, "lattice_constants_A": {"r²SCAN+rVV10": [5.219, 5.085, 5.072], "r²SCAN": [5.241, 5.097, 5.083], "PBEsol": [5.201, 5.079, 5.062], "LDA": [5.143, 5.04, 5.025], "HSE06": [5.224, 5.084, 5.067]}, "share_of_Hf_and_Zr_with_eight_bonds_of_those_that_vacancies_allow": {"r²SCAN+rVV10": 0.61, "r²SCAN": 0.57, "PBEsol": 0.57, "LDA": 0.61, "HSE06": 0.54}, "what_explains_them_in_r²SCAN+rVV10": {"volume_per_cation_site_A3": 33.65, "density_g_per_cm3": 5.89, "by_element": {"Ga": {"coordination": 4.9, "bond_A": 1.935, "bader_charge_e": 2.0, "mean_born_charge_e": 3.38, "shift_against_O_pm_per_MV_per_cm": 0.97}, "Zr": {"coordination": 6.5, "bond_A": 2.143, "bader_charge_e": 2.7, "mean_born_charge_e": 5.43, "shift_against_O_pm_per_MV_per_cm": 1.59}, "V": {"coordination": 4.0, "bond_A": 1.735, "bader_charge_e": 2.31, "mean_born_charge_e": 4.75, "shift_against_O_pm_per_MV_per_cm": 0.1}, "O": {"coordination": 3.0, "bond_A": 2.076, "bader_charge_e": -1.31, "mean_born_charge_e": -2.63}}, "largest_shear_stress_that_the_held_shape_leaves_GPa": 0.7, "anions'_mean_tetragonal_shift_along_a_b_c_A": [0.31, 0.05, 0.02], "effective_polar_frequency_per_cm": 259, "ions'_part_of_the_permittivity_33": {"linear": 36.4, "between fields of ±1 MV/cm": 36.5}}}, "monoclinic (P2₁/c)": {"mean_static_permittivity": {"r²SCAN+rVV10": 21.9, "r²SCAN": 22.2, "PBEsol": 23.2, "LDA": 22.5, "HSE06": 21.4}, "static_permittivity's_principal_values": {"r²SCAN+rVV10": [16.8, 23.7, 25.2], "r²SCAN": [17.0, 24.0, 25.5], "PBEsol": [17.6, 25.4, 26.5], "LDA": [17.0, 25.2, 25.3], "HSE06": [16.5, 23.1, 24.7]}, "mean_optical_permittivity": {"r²SCAN+rVV10": 5.02, "r²SCAN": 4.98, "PBEsol": 5.49, "LDA": 5.53, "HSE06": 4.59}, "Hill_bulk_and_shear_moduli_GPa": {"r²SCAN+rVV10": [193, 78]}, "gap_eV": {"r²SCAN+rVV10": 2.31, "r²SCAN": 2.35, "PBEsol": 2.01, "LDA": 1.98, "HSE06": 3.69}, "lattice_constants_A": {"r²SCAN+rVV10": [5.348, 5.11, 5.142], "r²SCAN": [5.367, 5.126, 5.15], "PBEsol": [5.322, 5.099, 5.149], "LDA": [5.259, 5.053, 5.123], "HSE06": [5.355, 5.119, 5.133]}, "what_explains_them_in_r²SCAN+rVV10": {"angles_deg": [90.0, 90.0, 98.3], "volume_per_cation_site_A3": 34.76, "density_g_per_cm3": 5.702, "by_element": {"Ga": {"coordination": 4.8, "bond_A": 1.944, "bader_charge_e": 2.0, "mean_born_charge_e": 3.54, "shift_against_O_pm_per_MV_per_cm": 0.8}, "Zr": {"coordination": 6.5, "bond_A": 2.129, "bader_charge_e": 2.68, "mean_born_charge_e": 5.34, "shift_against_O_pm_per_MV_per_cm": 0.67}, "V": {"coordination": 4.4, "bond_A": 1.812, "bader_charge_e": 2.36, "mean_born_charge_e": 5.6, "shift_against_O_pm_per_MV_per_cm": 0.84}, "O": {"coordination": 3.1, "bond_A": 2.085, "bader_charge_e": -1.31, "mean_born_charge_e": -2.62}}, "largest_shear_stress_that_the_held_shape_leaves_GPa": 0.3, "effective_polar_frequency_per_cm": 332, "ions'_part_of_the_permittivity_33": {"linear": 18.6, "between fields of ±1 MV/cm": 18.7}}}}, "changes": {"from": "ZrO2, stress-free", "the tetragonal phase's mean static permittivity": {"r²SCAN+rVV10": -15.7, "r²SCAN": -22.7, "PBEsol": -15.6, "LDA": -7.3, "HSE06": -19.1, "methods_agree_on_the_sign": "yes"}, "the monoclinic phase's mean static permittivity": {"r²SCAN+rVV10": 2.1, "r²SCAN": 2.1, "PBEsol": 2.6, "LDA": 3.0, "HSE06": 2.2, "methods_agree_on_the_sign": "yes"}}, "r²SCAN+rVV10_structure_of_the_tetragonal_phase": {"cell_A": [[10.438, 0.0, 0.0], [0.0, 10.171, 0.0], [0.0, 0.0, 10.144]], "fractional_positions": {"Ga": "0.0100 0.9982 0.0070; 0.5649 0.4668 0.4879", "Zr": "0.0104 0.0184 0.4832; 0.9908 0.2344 0.2283; 0.0018 0.2518 0.7452; 0.0067 0.4864 0.0053; 0.0003 0.5038 0.4907; 0.9870 0.7575 0.2508; 0.9918 0.7568 0.7540; 0.2612 0.0150 0.2511; 0.2406 0.9999 0.7447; 0.2392 0.2339 0.9951; 0.2687 0.2668 0.5133; 0.2327 0.5119 0.7497; 0.2445 0.7476 0.0011; 0.2318 0.7620 0.4938; 0.4964 0.0015 0.0040; 0.4919 0.9965 0.5051; 0.5066 0.2558 0.2639; 0.4885 0.2614 0.7661; 0.4955 0.5118 0.0056; 0.5051 0.7431 0.2621; 0.7408 0.9936 0.2542; 0.7575 0.0043 0.7706; 0.7317 0.2486 0.9997; 0.7479 0.2214 0.5140; 0.7598 0.4968 0.2409; 0.7602 0.4921 0.7398; 0.7492 0.7552 0.9976; 0.7503 0.7436 0.5109", "V": "0.2566 0.5185 0.2604; 0.4840 0.7411 0.7472", "O": "0.1362 0.1060 0.1248; 0.1116 0.1559 0.3741; 0.1502 0.1353 0.6269; 0.0936 0.1129 0.8791; 0.1082 0.3516 0.1120; 0.1870 0.4145 0.3727; 0.1060 0.3799 0.6104; 0.1502 0.3607 0.8627; 0.1626 0.6055 0.1416; 0.0889 0.6512 0.3866; 0.1406 0.6374 0.6279; 0.0889 0.6209 0.8831; 0.0812 0.8484 0.0967; 0.1414 0.8939 0.3581; 0.0828 0.8801 0.6098; 0.1603 0.8517 0.8463; 0.3896 0.1530 0.1304; 0.3586 0.1280 0.3836; 0.4052 0.1387 0.6276; 0.3479 0.1051 0.8774; 0.3605 0.4229 0.1736; 0.4338 0.3628 0.4221; 0.3493 0.3785 0.6649; 0.4026 0.3465 0.9274; 0.4108 0.6693 0.1068; 0.3373 0.6324 0.3593; 0.3819 0.6537 0.6474; 0.3336 0.5917 0.8971; 0.3307 0.9110 0.0918; 0.3930 0.8765 0.3600; 0.3291 0.9047 0.5953; 0.4066 0.8510 0.8541; 0.6386 0.1246 0.1275; 0.6038 0.1173 0.3770; 0.6519 0.0782 0.6167; 0.5971 0.1335 0.8766; 0.6009 0.3766 0.1322; 0.6813 0.3598 0.3756; 0.6139 0.3433 0.6300; 0.6450 0.3950 0.8806; 0.6541 0.6187 0.1058; 0.5955 0.5949 0.3528; 0.6506 0.5897 0.5983; 0.5772 0.6426 0.8513; 0.5859 0.8846 0.1437; 0.6420 0.8655 0.3920; 0.5715 0.8360 0.6389; 0.6515 0.8977 0.9016; 0.8885 0.0995 0.1101; 0.8571 0.1315 0.3638; 0.8998 0.1147 0.6201; 0.8406 0.1644 0.8536; 0.8542 0.3614 0.1086; 0.9315 0.3940 0.3408; 0.8586 0.3657 0.6087; 0.9100 0.4015 0.8529; 0.9068 0.6113 0.1242; 0.8423 0.6309 0.3705; 0.8980 0.6189 0.6219; 0.8339 0.6457 0.8590; 0.8290 0.8485 0.1527; 0.8931 0.8823 0.3897; 0.8288 0.8547 0.6551; 0.9065 0.8966 0.8904"}}, "notes_on_the_results": {"doubts": ["In every method the tetragonal cell has distorted with the cell's own period, and only 54 to 61% of the Hf and Zr that could have eight bonds keep them. That can halve its permittivity."]}, "run_times": ["one phase's search with PET-MAD, and its r²SCAN+rVV10 relaxations in our DFT code, 6 runs (96 atoms): 163 to 1,563 s each on 8 vCPUs (AMD EPYC, Intel Xeon).", "r²SCAN+rVV10 relaxations and responses to fields and strains, for 2 phases, in our DFT code (96 atoms): 2,205 s on 16 vCPUs (Intel Xeon 6975P-C).", "the phases relaxed again in r²SCAN, in our DFT code, with steps from PET-MAD (96 atoms): 182 s on 8 vCPUs (AMD EPYC).", "r²SCAN relaxations and responses to fields and strains, for 2 phases, in our DFT code (96 atoms): 2,652 s on 16 vCPUs (Intel Xeon).", "the phases relaxed again in PBEsol, in our DFT code, with steps from PET-MAD (96 atoms): 115 s on 8 vCPUs (Intel Xeon).", "PBEsol relaxations and responses to fields and strains, for 2 phases, in our DFT code (96 atoms): 1,371 s on 16 vCPUs (Intel Xeon).", "the phases relaxed again in LDA, in our DFT code, with steps from PET-MAD (96 atoms): 134 s on 8 vCPUs (Intel Xeon).", "LDA relaxations and responses to fields and strains, for 2 phases, in our DFT code (96 atoms): 3,147 s on 16 vCPUs (Intel Xeon).", "HSE06 relaxations and responses to fields and strains, for 2 phases, in our DFT code (96 atoms): 6,307 s on 16 vCPUs (Intel Xeon)."]}